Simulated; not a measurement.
{"formula": "RbAgRhF6", "space_group": "P312", "property": "effective masses", "method": {"name": "r²SCAN without spin–orbit coupling or phonons, as the bare bands' conductivity masses, averaged over each edge's carriers at 300 K", "program": "The DFT code and BoltzTraP2 26.3.1", "known_error": "Our tests don't cover masses that fail their checks, or that are from a gap under 0.1 eV."}, "notes": ["Carrier masses, by BoltzTraP2 on the DFT code's bands in r²SCAN without spin–orbit coupling, whose gap is 0.07 eV. They are averaged over the carriers in all of a band edge's valleys at 300 K, with one relaxation time. Below, k is in the reciprocal axes of the conventional cell. The figures in these notes are only a guide, and aren't given as values.", "The remaining notes are on the crystal's structure and ground state.", "r²SCAN can choose the wrong magnetic order, or give one to a crystal that really has none."], "caution": "Some of these results are doubtful; see the notes after them.", "structure": {"cell": {"a": 5.913, "c": 5.621}, "sites": [["Rb", "1a", 0, 0, 0], ["Ag", "1d", "1/3", "2/3", 0.5], ["Rh", "1f", "2/3", "1/3", 0.5], ["F", "6l", 0.4005, 0.0601, 0.6923]], "relaxed_in": "r²SCAN", "starting_structure": "a calculated one from the Alexandria database"}, "values": {"electron_mass_mₑ": null, "hole_mass_mₑ": null}, "ground_state": {"method": "r²SCAN", "program": "dft", "energy_above_hull_meV_per_atom": 34, "magnetic_order": "ferromagnetic", "kind_of_order_is_decided_in_this_method": false}, "notes_on_the_results": {"notes": ["Electrons, whose edge lies at Γ: 3.58 mₑ in the ab plane and 36.9 along c, with a harmonic mean of 5.12. Their density-of-states mass, that of one band with both spins which would hold as many carriers as all their valleys do, is 3.21 mₑ. At the edge's own wavevector, the next band of its spin lies 2.85 eV higher. Among the states within 0.1 eV of the edge, that vertical distance falls to about 2.67 eV. The other spin's edge lies about 2.45 eV higher.", "Holes, whose edge lies at a point near k = (0.66, −0.33, 0.02): 14.0 mₑ in the ab plane and 33.5 along c, with a harmonic mean of 17.4. Their density-of-states mass, that of one band with both spins which would hold as many carriers as all their valleys do, is 9.94 mₑ. At the edge's own wavevector, the next band of its spin lies 0.38 eV lower. Among the states within 0.1 eV of the edge, that vertical distance falls to about 0.09 eV. The other spin's edge lies about 0.25 eV lower.", "With a gap under 0.1 eV the masses are unsure, since a slight error in the levels could close it, or change a light mass greatly.", "The remaining notes are on the crystal's structure and ground state.", "The magnetic order is undecided, since the lowest states are too close to rank with confidence.", "The Rh ions lie on a symmetry axis and, by a rough count from the net moment, may have their d level partly filled. Uniform strains that split it led to no clearly lower state, but no run started from a Jahn–Teller distortion that alternates from ion to ion. So r²SCAN could have missed a gap that needs such a distortion, or an order of the orbitals or charges.", "Without a U, the gap in r²SCAN of a compound with moments on an open d shell can be several times too narrow.", "The ground state leaves out spin–orbit coupling, which is strong on Rh, and can change or remove the moments, and with them the order and any gap."]}, "run_times": {"this_property": ["r²SCAN single point with band energies, 5 runs (9 atoms, 648 k-points, spin-polarised): from 18 s (bands at 61 k-points) to 45 s (bands at 320 k-points) on 16 vCPUs, summing to 2.5 min.", "BoltzTraP2, band interpolation and Boltzmann transport (9 atoms, 6 bands, 73 irreducible k-points): 6 s on 4 vCPUs (AMD EPYC).", "Together these used 41 vCPU-minutes."]}}